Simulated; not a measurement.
{"formula": "CrNi6Ir", "space_group": "I4/mmm", "property": "Bader charges", "method": {"name": "r²SCAN, with Bader's analysis of the density", "program": "our DFT code", "known_error": "In our tests on over 100 crystals, our DFT code's and VASP's mean charges of an element differed by 0.01 e in the median, and by about 0.3 e at most, in perchlorates, where our DFT code's match a calculation with all the electrons."}, "notes": ["A Bader charge is not an oxidation state: in a salt it's usually smaller, and in an alloy it also counts how the atoms share the space.", "Our own script averages the atoms' charges, and gives any maximum of the density on a bond between two like atoms of a non-metal or metalloid to those atoms.", "Electrons between the atoms, as in an electride, count as an atom's unless the density has a maximum there.", "The values leave out spin–orbit coupling.", "The remaining notes are on the crystal's structure and ground state.", "r²SCAN puts the magnetic metals Cr, Fe and Co too low in energy beside many of their compounds, so one that has been made can seem unstable, most of all where that element is among its competing phases.", "r²SCAN can give a metal moments that are too large, or that the real one lacks, and can choose the wrong order."], "structure": {"cell": {"a": 3.582, "c": 14.082}, "sites": [["Cr", "2a", 0, 0, 0], ["Ni", "4e", 0, 0, 0.2496], ["Ni", "8g", 0, 0.5, 0.1303], ["Ir", "2b", 0, 0, 0.5]], "relaxed_in": "r²SCAN", "starting_structure": "a calculated one from the Alexandria database"}, "values": {"mean_charges_e": {"Cr": 0.98, "Ni": -0.02, "Ir": -0.85}, "mean_basin_volumes_Å3": {"Cr": 9.1, "Ni": 10.7, "Ir": 16.8}}, "ground_state": {"method": "r²SCAN", "program": "our DFT code", "energy_above_hull_meV_per_atom": 57, "magnetic_order": "ferrimagnetic"}, "run_times": {"this_property": ["Our DFT code, r²SCAN single point with Bader charges (8 atoms, 1,125 k-points, spin-polarised): 2.9 min on 4 vCPUs (Intel Xeon)."]}}